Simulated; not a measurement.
{"formula": "C12H7Cl4NO2S", "space_group": "P-1", "property": "refractive index and optical absorption", "method": {"name": "r²SCAN+rVV10 by independent particles, moved to HSE06's gap, without excitons, local fields, phonons or spin–orbit coupling", "program": "dft", "known_error": "In our tests on three crystals of molecules or rare-gas atoms the refractive index was 6 to 9% too high, partly because their relaxed cells are denser than the measured ones."}, "notes": ["Local fields, which are strong in a molecule or a molecular ion, would lower the index most along its bonds, and can halve the birefringence, though they hardly changed a carbonate's.", "The onsets rest on HSE06's gap, which is too narrow in such crystals, and leave out excitons, which lower a real edge and so take back much of that error, or reverse it. In our two tests, that gap lay 0.3 and 0.4 eV above the measured edge of absorption.", "Coordinates of k are in the reciprocal axes of the conventional cell.", "The remaining notes are on the crystal's structure and ground state.", "In a crystal of molecules, the gap in r²SCAN+rVV10 was typically 35 to 45% narrower than by G₀W₀ in our tests."], "structure": {"cell": {"a": 8.076, "b": 8.119, "c": 11.599, "alpha": 80.57, "beta": 74.24, "gamma": 77.26}, "sites": [["C", "2i", 0.0482, 0.0982, 0.2107], ["C", "2i", 0.0601, 0.1153, 0.8577], ["C", "2i", 0.0889, 0.9683, 0.8031], ["C", "2i", 0.1104, 0.7999, 0.1033], ["C", "2i", 0.2177, 0.0127, 0.1703], ["C", "2i", 0.239, 0.5026, 0.5297], ["C", "2i", 0.2508, 0.8631, 0.1168], ["C", "2i", 0.246, 0.3841, 0.4532], ["C", "2i", 0.3124, 0.6464, 0.4828], ["C", "2i", 0.3234, 0.4116, 0.331], ["C", "2i", 0.3936, 0.673, 0.3616], ["C", "2i", 0.3984, 0.5551, 0.285], ["H", "2i", 0.0223, 0.2137, 0.2529], ["H", "2i", 0.1688, 0.1635, 0.8687], ["H", "2i", 0.3081, 0.7366, 0.5433], ["H", "2i", 0.3276, 0.0608, 0.1794], ["H", "2i", 0.3244, 0.3216, 0.2713], ["H", "2i", 0.4549, 0.7828, 0.3273], ["H", "2i", 0.4794, 0.4761, 0.1148], ["O", "2i", 0.4283, 0.1425, 0.8898], ["O", "2i", 0.4803, 0.287, 0.0448], ["N", "2i", 0.4786, 0.5734, 0.161], ["S", "2i", 0.4704, 0.7566, 0.0771], ["Cl", "2i", 0.1408, 0.613, 0.041], ["Cl", "2i", 0.1425, 0.4728, 0.6817], ["Cl", "2i", 0.1582, 0.2027, 0.5069], ["Cl", "2i", 0.302, 0.8676, 0.7493]], "relaxed_in": "r²SCAN+rVV10", "starting_structure": "a measured one from the Crystallography Open Database"}, "values": {"refractive_index_at_long_wavelengths": 1.79, "electronic_permittivity": 3.21, "refractive_index_at_589_nm": 1.84, "refractive_index_at_589_nm_by_polarisation": {"at 45° from c": 1.7, "at 41° from a": 1.88, "at 45° from b": 1.94}, "birefringence_at_long_wavelengths": 0.217, "birefringence_at_589_nm": 0.238, "abbe_number": 22, "onset_of_direct_absorption_at_1_per_μm_eV": 4.1, "onset_above_band_gap_eV": 0.11, "onset_of_direct_absorption_at_10_per_μm_eV": 4.69, "direct_absorption_at_589_nm_per_μm": 0, "efficiency_of_an_ideal_solar_cell_0.5_μm_thick_by_direct_absorption_percent": 0.0}, "ground_state": {"method": "r²SCAN+rVV10", "program": "dft", "energy_above_hull_meV_per_atom": 284, "magnetic_order": "none"}, "notes_on_the_results": {"notes": ["Every transition is moved up by 0.76 eV, which makes the least direct gap 4.04 eV, as in HSE06. The band gap in HSE06 is 4.00 eV, and without phonons nothing is absorbed between the two.", "The transition across r²SCAN+rVV10's least direct gap, at a point near k = (0, 0, 0.33), is weak: its Kane energy 2|p|²/m is 0.08 eV, as a mean over polarisations. That is summed over the 2 transitions within about 0.03 eV of the lowest. The first transition at that point whose mean Kane energy is 1 eV or more lies 0.80 eV higher.", "Some polarisation reaches 1 per μm at 4.05 eV, and at 4.67 eV all of them do, a spread of 0.62 eV. The first polarisation lies at 30° from a and the last at 10° from c, 57° apart. In between, the strongest absorption falls back to 0.00 per μm, at 4.55 eV.", "Up to 11 eV, the mean ε₂, smoothed by 0.1 eV, has peaks of 7.0 at 5.2 eV, 3.9 at 5.9 eV and 0.55 at 6.9 eV."]}, "run_times": {"this_property": ["HSE06 single point with band energies (54 atoms, 12 k-points, bands at 7 k-points): 49 s on 32 vCPUs (Intel Xeon).", "r²SCAN+rVV10 single point with independent-particle optics (54 atoms, 32 k-points, 261 bands, k·p interpolation between the k-points): 54 s on 16 vCPUs (Intel Xeon).", "r²SCAN+rVV10 single point with independent-particle optics (54 atoms, 32 k-points, 1 k-point for the optics, 82 empty bands): 32 s on 16 vCPUs (AMD EPYC).", "Together these used 49 vCPU-minutes."]}}